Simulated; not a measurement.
{"title": "On bare α-Al₂O₃(0001), NbF₅ converts the oxide: one Al atom leaves with F ligands, and the rest of the reagent stays", "sort": "conversion", "process": "A model of a step in thermal atomic layer etching. Materials and reagents are varied systematically, so this pair needn't be a known or workable etch.", "surface": "bare α-Al₂O₃(0001). The reacting atom is one of the top Al atoms, chosen for its low coordination. It starts with 3 O as neighbours.", "notation": "Each energy is that of its equation's right side less the left, so it's negative where energy is released. What isn't in square brackets is a gas.", "series": [{"series": "On oxides, NbF₅ converts the oxide: a metal atom leaves with F ligands, and the rest of the reagent stays", "what_changes": "the surface", "here": "bare α-Al₂O₃(0001)"}, {"series": "On bare α-Al₂O₃(0001), a reagent converts the oxide: one Al atom leaves with F ligands, and the rest of the reagent stays", "what_changes": "the reagent", "here": "NbF₅"}], "method": {"slab": "The slab was cut from the bulk crystal, with 4 Al–O₃–Al layers, of which the lowest is held. Its back is bare and relaxed. For this record DFT relaxed all but the 35 held atoms of the slab's 140 (Al₅₆O₈₄), in a periodic cell of 12.58 by 12.58 Å at 120° (1.37 nm²) that is 27.5 Å high.", "dft": "Plane-wave PAW DFT in our DFT code, with a cutoff of 570 eV (around which the plane waves fade out), the Γ point alone, Gaussian smearing of 0.02 eV and a dipole correction. Each gas is one molecule in a box, at the same cutoff. Structures were converged on r²SCAN+rVV10's own forces, to 0.03 eV/Å unless a doubt says otherwise, by our optimiser, in which a learned potential only chooses the next point. Each energy is then a single point with a search for lower electronic states, magnetic ones included. The values in HSE06-D3(BJ), rev-vdW-DF2, RPBE and ωB97M-V are such single points on r²SCAN+rVV10's structures, and not those methods' own minima or saddles. RPBE has no dispersion term, so can put a state that dispersion binds, as it does a large adsorbed molecule, far too high.", "search": "Each changed surface was searched with the potential PET-MAD-S 1.6, learned from r²SCAN without spin, with D3(BJ) added, in 432 relaxations from random starts, short hot dynamics, ligands placed anew and hops of anions. Only forms in which every ligand is whole and bonded to some metal atom or the new centre, and no other metal atom has moved by over 1.6 Å, were counted. Those counts include a deeper search, from new starts and with more moves of anions, for the surface with 1 Nb in place of its Al atom, and 2 F adsorbed. Molecules' shapes and spins were searched with the learned potential OrbMol-v2. DFT relaxed the lowest one or few of each, and its own lowest is given. A lower form may exist."}, "known_errors": ["This sort of step hasn't been checked against measurements on surfaces.", "A search with twice the effort and another seed led DFT to a form of one of the changed surfaces over 0.1 eV lower in 11 of 46 repeated cases (by up to 1.33 eV). Those repeats were made without any deeper search. On halides, slabs with 1.5 to 2.1 times the atoms changed 12 cases' energies by 0.076 eV on average (2.1% of their mean size), and by at most 0.22. VASP, on the same structures and where it found the same total moments, changed 26 cases' energies by 0.035 eV on average (1.3% of their mean size), and by at most 0.18. A finer k-mesh changed 24 cases' energies by 0.007 eV on average (0.2% of their mean size), and by at most 0.08.", "With two or more ligands on the atom, one search alone can miss a far lower form. ", "Molecules and crystals passed our check of the changes between like cases, against measured or tabulated enthalpies, which include the vibrations that these energies lack. r²SCAN+rVV10's mean errors, with their shares of the enthalpies' mean size, were 0.17 eV (5%) for 19 sublimations of halides, 0.10 eV (9%) for 13 gaseous dimers and adducts, 0.31 eV (33%) for 9 gas reactions that each exchange two to four F for Cl (half of it from InF₃ alone) and 0.33 eV (35%) for 4 reactions that form gaseous acetylacetonates. In the first two groups its values mostly lie above the enthalpies. On r²SCAN+rVV10's structures the four shares were 4, 8, 50 and 52% in HSE06-D3(BJ); 11, 10, 39 and 46% in rev-vdW-DF2; 43, 42, 41 and 53% in RPBE; 4, 5, 35 and 24% in ωB97M-V.", "Energies are electronic ones, extrapolated to no smearing, with no zero-point, thermal or entropy terms and no spin–orbit coupling. They hold for this slab and coverage, and the slab's size wasn't varied for this case.", "These are differences between minima. No barrier was calculated, nor any decomposition of the ligands, and each gas is the one written molecule, though some would condense or form larger ones.", "A conversion counts from the free reagent and the bare surface, so it includes the binding of all that stays. The merely adsorbed reagent may lie far lower, so a negative value doesn't show that the oxide is etched."], "values": [{"quantity": "energy of the conversion", "definition": "[the starting surface] + NbF₅ → [the surface with 1 Nb in place of its Al atom, and 2 F adsorbed] + AlF₃", "eV": {"r²SCAN+rVV10": -1.76, "HSE06-D3(BJ)": -1.95, "rev-vdW-DF2": -1.83, "RPBE": -1.8, "ωB97M-V": -1.82}, "agreement": "The 4 methods with dispersion agree on the sign, and span 0.19 eV, or 11% of r²SCAN+rVV10's value. RPBE, without dispersion, has the same sign as r²SCAN+rVV10."}], "states": {"about": "All of these are r²SCAN+rVV10's, unless a key names another method. An atom's number is its place in the cell, and a bonded neighbour is any atom within about 1.3 times the sum of the covalent radii. A slab's gap and edges are those of the whole thin slab at its k-points, surface states and underside included, so they aren't the material's own. Where a molecule has no bound empty level, its LUMO is a state of its box. The dipole is the whole cell's, and is positive where its positive end is on top. Numbers differ from state to state. Positions are those of the reacting atom, its ligands and their bonded neighbours, or of the atoms around a vacancy, with the vacuum along +z.", "each": [{"state": "the starting surface", "formula": "Al₅₆O₈₄", "bonded_neighbours_Å": {"Al139": "O130 1.69, O126 1.69, O118 1.69"}, "bonds_that_tie_it_to_the_surface_Å": {"Al139": [1.69, 1.69, 1.69]}, "bader_charges_e": {"Al139": 2.55}, "gap_eV": {"r²SCAN+rVV10": 5.37, "HSE06-D3(BJ)": 6.18}, "band_edges_from_the_vacuum_eV": {"r²SCAN+rVV10": {"highest_filled": -6.65, "lowest_empty": -1.28}, "HSE06-D3(BJ)": {"highest_filled": -7.37, "lowest_empty": -1.19}}, "dipole_e_Å": 0.01, "positions_Å": "O118 10.56 3.56 12.62; O126 8.71 5.81 12.62; O130 7.69 3.08 12.62; Al139 8.98 4.15 12.76"}, {"state": "NbF₅", "formula": "NbF₅", "bonded_neighbours_Å": {"Nb1": "F4 1.84, F6 1.84, F5 1.84, F3 1.87, F2 1.87"}, "bader_charges_e": {"Nb1": 3.08, "F6": -0.6}}, {"state": "the surface with 1 Nb in place of its Al atom, and 2 F adsorbed", "formula": "Al₅₅NbO₈₄F₂", "other_starts_relaxed_by_dft_lie_higher_by_eV": [0.0, 0.02], "bonded_neighbours_Å": {"Nb140": "O118 1.82, O130 1.82, O126 1.83, F141 1.87"}, "bonds_that_tie_it_to_the_surface_Å": {"Nb140": [1.82, 1.82, 1.83]}, "ligands'_bonds_to_metal_atoms_Å": ["F: F141–Nb140 1.87", "F: F142–Al138 1.66"], "bader_charges_e": {"Nb140": 2.83, "F141": -0.65, "F142": -0.9, "sum over the ligands": -1.55}, "gap_eV": {"r²SCAN+rVV10": 3.59, "HSE06-D3(BJ)": 4.8}, "band_edges_from_the_vacuum_eV": {"r²SCAN+rVV10": {"highest_filled": -7.0, "lowest_empty": -3.41}, "HSE06-D3(BJ)": {"highest_filled": -7.82, "lowest_empty": -3.02}}, "dipole_e_Å": -0.61, "positions_Å": "O118 10.55 3.60 12.69; O126 8.69 5.77 12.67; O130 7.72 3.07 12.66; Al138 9.88 -0.50 13.27; Nb140 8.98 4.13 13.43; F141 8.96 4.17 15.30; F142 9.86 -0.46 14.94"}, {"state": "AlF₃", "formula": "AlF₃", "bonded_neighbours_Å": {"Al1": "F4 1.63, F3 1.63, F2 1.63"}, "bader_charges_e": {"Al1": 2.6, "F2": -0.87, "F3": -0.87, "F4": -0.87}, "homo_lumo_gap_eV": {"r²SCAN+rVV10": 8.18, "HSE06-D3(BJ)": 9.33}, "positions_Å": "Al1 8.02 8.16 7.73; F2 8.25 8.48 9.31; F3 8.06 6.62 7.20; F4 7.74 9.38 6.69"}]}, "run_times": ["r²SCAN+rVV10 relaxation in our DFT code, with the learned potential PET-MAD choosing the steps, 4 runs (140 to 142 atoms): 36 to 145 s each on 16 vCPUs (AMD EPYC, Intel Xeon).", "r²SCAN+rVV10 single point in our DFT code, with a search for lower electronic states, 4 runs (140 to 142 atoms): 47 to 96 s each on 16 vCPUs (AMD EPYC).", "search for low forms with the learned potential PET-MAD and D3(BJ), 3 runs (142 atoms): 1,248 to 5,005 s each on 16 vCPUs (AMD EPYC, Intel Xeon).", "search for low forms with the learned potential PET-MAD and D3(BJ), 2 runs (140 to 142 atoms): 1,642 to 2,277 s each on 32 vCPUs (Intel Xeon).", "rev-vdW-DF2 single point in our DFT code, with a search for lower electronic states, 2 runs (140 to 142 atoms): 32 to 48 s each on 16 vCPUs (AMD EPYC).", "RPBE single point in our DFT code, with a search for lower electronic states, 2 runs (140 to 142 atoms): 20 to 30 s each on 16 vCPUs (AMD EPYC).", "HSE06-D3(BJ) single point in our DFT code, with a search for lower electronic states, 2 runs (140 to 142 atoms): 14 to 16 s each on one H200.", "ωB97M-V single point in our DFT code, with a search for lower electronic states, 2 runs (140 to 142 atoms): 20 to 23 s each on one H200.", "search for a molecule's low forms with the learned potential OrbMol-v2, 2 runs (4 to 6 atoms): 16 to 21 s each on 8 vCPUs (AMD EPYC).", "r²SCAN+rVV10 relaxation of a molecule in our DFT code, with the learned potential OrbMol-v2 choosing the steps, 2 runs (4 to 6 atoms): 13 to 16 s each on 16 vCPUs (AMD EPYC).", "r²SCAN+rVV10 single point of a molecule in our DFT code, with a search for lower electronic states, 2 runs (4 to 6 atoms): 29 to 39 s each on 8 vCPUs (AMD EPYC).", "rev-vdW-DF2 single point of a molecule in our DFT code, with a search for lower electronic states, 2 runs (4 to 6 atoms): 18 to 20 s each on 8 vCPUs (AMD EPYC).", "RPBE single point of a molecule in our DFT code, with a search for lower electronic states, 2 runs (4 to 6 atoms): 10 to 11 s each on 8 vCPUs (AMD EPYC).", "HSE06-D3(BJ) single point of a molecule in our DFT code, with a search for lower electronic states (6 atoms): 12 s on one H200.", "ωB97M-V single point of a molecule in our DFT code, with a search for lower electronic states (6 atoms): 12 s on one H200.", "HSE06-D3(BJ) single point of a molecule in our DFT code, with a search for lower electronic states (4 atoms): 20 s on 8 vCPUs (AMD EPYC).", "ωB97M-V single point of a molecule in our DFT code, with a search for lower electronic states (4 atoms): 63 s on 8 vCPUs (AMD EPYC)."]}